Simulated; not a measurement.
{"material": "amorphous Al₆₀Si₄₀ oxynitride with 27% N", "family": "silicate glasses and oxynitrides", "design": {"base": "Si", "second": "Al", "second_percent": 60, "third": null, "third_percent": 0, "fourth": null, "fourth_percent": 0, "nitrogen": 27}, "nominal_atomic_percent": {"Al": 24.02, "N": 16.19, "O": 43.77, "Si": 16.01}, "method": "The learned potential PET-MAD-S 1.6 cooled 6 melts of about 100 atoms (starting temperature 3900 to 4100 K) at 86 to 91 K/ps, with its pressure corrected to DFT's, to 45% of their starting temperature, and then to 300 K in a few ps. r²SCAN+rVV10 then relaxed each glass's atoms and volume at 0 K. Springs kept the hot anions from pairing. So fast a quench leaves more disorder than a real glass has, and the composition may really crystallise or unmix. VASP then calculated the cells in r²SCAN+rVV10 at one k-point, without spin. A cell counts as relaxed if no force is over 0.15 eV/Å. A learned potential proposes how the ions follow a strain or a field, and directions in which it slides are pinned. That can leave one cell's modulus a fifth too high. The moduli are Voigt's averages, an upper bound. Neighbours are counted within 1.32 times the cation's usual distance to its three nearest anions, and their means are over the cations. The mean bond length averages each kind of bond's median. The formation energy is from the elements' crystals and molecules, whose runs had their own cutoff and k-meshes, with no correction. The electrons' responses are plain r²SCAN's. The spectrum is of independent electrons on a finer mesh, with the empty bands raised by HSE06's shift. Tauc's line is fitted where α is 30,000 to 200,000 per cm, and no gap is given where it ends well below the cells' lowest transitions. The index is at 633 nm, from ε∞ in a finite field, with that spectrum's dispersion.", "check_against_measurements": {"summary": "Against measurements on dense films and bulk glasses of oxides and oxynitrides, this method's mean error, and its root-mean-square error in a change, were: density 1% low and 5% (45 cases); Young's modulus 18% low and 21% (29 cases); index 1% high and 3% (34 cases); dielectric constant κ 3% low and 37% (76 cases); Tauc gap 13% low and 23% (31 cases, and 1 with no value). Over amorphous materials of all sorts, they were 1% high and 2% for 50 bond lengths, and 1% high and 13% for 53 coordination numbers. No formation energy or thermal conductivity was compared.", "properties": {"density": {"bar": "met", "least_change_taken_as_resolved": "12%"}, "Young's modulus": {"bar": "missed, with an error in a change of 21% (23% among films), against a bar of 11% and 64% for predicting no change", "least_change_taken_as_resolved": "26%"}, "refractive index": {"bar": "missed, with an error in a change of 4.1% among films, against a bar of 3.5% and 19% for predicting no change", "least_change_taken_as_resolved": "7%"}, "dielectric constant κ": {"bar": "missed, with an error in a change of 37% (45% among films), against a bar of 15% and 90% for predicting no change", "least_change_taken_as_resolved": "57%"}, "Tauc gap": {"bar": "missed, with an error in a change of 23%, against a bar of 9% and 39% for predicting no change", "least_change_taken_as_resolved": "26%"}, "mean bond length": {"bar": "missed, with an error in a change of 2.7% among films, against a bar of 2% and 22% for predicting no change", "least_change_taken_as_resolved": "4%"}, "mean coordination number": {"bar": "missed, with an error in a change of 13% (15% among films), against a bar of 10% and 69% for predicting no change", "least_change_taken_as_resolved": "17%"}}}, "density_g_per_cm3": {"mean": 2.939, "standard_error": 0.043, "cells": 6}, "youngs_modulus_gpa": {"mean": 155.491, "standard_error": 6.335, "cells": 6}, "refractive_index": {"mean": 1.743, "standard_error": 0.013, "cells": 4}, "static_dielectric_constant": {"mean": 8.035, "standard_error": 0.493, "cells": 4}, "tauc_gap_ev": {"mean": 5.28, "standard_error": 0.135, "cells": 4}, "mean_coordination": {"mean": 4.257, "standard_error": 0.043, "cells": 6}, "mean_bond_length_angstrom": {"mean": 1.773, "standard_error": 0.005, "cells": 6}, "formation_energy_ev_per_atom": {"mean": -2.541, "standard_error": 0.007, "cells": 6}, "reuss_lower_bound_on_youngs_modulus_gpa": 144.114, "neighbours": {"Al": {"N": {"number": 1.207, "median_distance_angstrom": 1.873}, "O": {"number": 3.2, "median_distance_angstrom": 1.82}}, "N": {"Al": {"number": 1.804, "median_distance_angstrom": 1.873}, "Si": {"number": 1.526, "median_distance_angstrom": 1.714}}, "O": {"Al": {"number": 1.758, "median_distance_angstrom": 1.82}, "Si": {"number": 0.905, "median_distance_angstrom": 1.645}}, "Si": {"N": {"number": 1.542, "median_distance_angstrom": 1.714}, "O": {"number": 2.49, "median_distance_angstrom": 1.645}}}, "spectrum": {"note": "Near and below the gap it includes the defect states that so fast a quench leaves.", "photon_energy_ev": [4.3, 4.8, 5.3, 5.8, 6.3, 6.8, 7.3, 7.8, 8.3], "epsilon_2": [0.004, 0.013, 0.059, 0.113, 0.255, 0.466, 0.75, 1.122, 1.436]}, "notes_on_the_results": {"remarks": ["HSE06's highest filled and lowest empty levels at Γ, which may be a defect's, lie 4.40, 4.35, 4.03, 4.46 eV apart in the cells. It puts the six levels on each side of the gap 0.96 eV further apart, on average, than r²SCAN does.", "Tauc's line is fitted to the cells' mean r²SCAN spectrum of independent electrons, raised by that much, where α is 30,000 to 200,000 cm⁻¹. α first reaches 10,000 cm⁻¹ at 5.55 eV and 100,000 cm⁻¹ at 7.00 eV.", "The cells' own indices are 1.751, 1.740, 1.711, 1.771, and those cells' mean density is 2.975 g/cm³."]}, "run_times": ["melt and quench on the learned potential PET-MAD-S 1.6 (with VASP's single points, to correct its pressure), 6 runs (100 to 102 atoms): 6,114 to 7,107 s each on 4 vCPUs (AMD EPYC).", "r²SCAN+rVV10 relaxation in VASP, 6 runs (100 to 102 atoms): 169 to 303 s each on 16 vCPUs (AMD EPYC, Intel Xeon).", "r²SCAN response to a field in VASP, 4 runs (100 to 102 atoms): 515 to 1,081 s each on 16 vCPUs (AMD EPYC).", "r²SCAN+rVV10 force constants in VASP, 4 runs (100 to 102 atoms): 372 to 597 s each on 16 vCPUs (AMD EPYC).", "r²SCAN+rVV10 elastic constants in VASP, 6 runs (100 to 102 atoms): 577 to 859 s each on 16 vCPUs (AMD EPYC, Intel Xeon).", "HSE06 levels in VASP, 4 runs (100 to 102 atoms): 73 to 112 s each on 16 vCPUs (AMD EPYC, Intel Xeon).", "r²SCAN optical spectrum in VASP, 4 runs (100 to 102 atoms): 487 to 700 s each on 16 vCPUs (AMD EPYC)."]}